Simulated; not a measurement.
{"formula": "MoTeS", "space_group": "R3m", "property": "phonon spectrum", "method": {"name": "harmonic phonons by finite displacements in r²SCAN+rVV10", "program": "The DFT code for the forces and phonopy 4.13 for the interpolation, with our own scripts for the force constants and sums", "known_error": "In our tests of r²SCAN on insulators without moments, the highest optical frequency at Γ, without any longitudinal shift, was typically 1.3% from the measured one (91 crystals) and the entropy at 298 K 1.2% (62), with nine in ten within about 6 and 4%, but one soft polar mode was 30% too low."}, "notes": ["The force constants are from frozen waves at 8 distinct wavevectors, on a superlattice that is at least 13 Å across.", "The LO–TO splitting is from Born charges and ε∞ found by perturbation theory with r²SCAN.", "The sums over the modes are given whether or not the crystal survives to each temperature, and leave out anharmonicity and thermal expansion.", "An instability between the calculated wavevectors could be missed, as could a weak one to a uniform strain.", "The Debye temperature is that of a Debye spectrum with the same mean frequency, and can lie far from the usual one, which rests on the sound waves.", "The dispersion's lines are in the reciprocal axes of the conventional cell, and run from Γ up to the wave that doubles the primitive cell. A point with * is interpolated, which is least sure for the lowest branches, and can make a real mode imaginary. At ζ = 0 the longitudinal modes have their shift for that direction.", "Wavevectors q are in the reciprocal axes of the conventional cell.", "The values leave out spin–orbit coupling.", "The remaining notes are on the crystal's structure and ground state.", "Without spin–orbit coupling, a narrow gap in r²SCAN+rVV10 of a compound of Sb, Te, Hg or Tl can be too wide as well as too narrow."], "structure": {"cell": {"a": 3.356, "c": 19.789}, "sites": [["Mo", "3a", 0, 0, 0], ["Te", "3a", 0, 0, 0.2377], ["S", "3a", 0, 0, 0.4073]], "relaxed_in": "r²SCAN+rVV10", "starting_structure": "a calculated one from the Open Quantum Materials Database"}, "values": {"has_imaginary_modes": false, "highest_frequency_cm-1": 417, "optical_frequencies_at_gamma_cm-1": [165, 165, 238, 335, 335, 415], "frequencies_at_zone_boundary_cm-1": {"q = (0, 0, 3/2)": [25, 25, 49, 163, 163, 235, 336, 336, 417], "q = (1/2, 0, 1/2)": [101, 120, 145, 197, 212, 242, 319, 329, 356], "q = (0, 1/2, 1)": [104, 120, 151, 197, 210, 245, 319, 328, 355]}, "dispersion_cm-1": {"(ζ, 0, 0)": {"ζ = 0": [0, 0, 0, 165, 170, 238, 335, 338, 415], "ζ = 3/8*": [96, 106, 146, 192, 209, 239, 322, 332, 358], "ζ = 3/4": [66, 78, 121, 181, 202, 235, 329, 336, 377], "ζ = 9/8*": [42, 50, 72, 168, 181, 234, 334, 337, 404], "ζ = 3/2": [104, 120, 151, 197, 210, 245, 319, 328, 355]}, "(ζ, ζ, 0)": {"ζ = 0": [0, 0, 0, 165, 170, 238, 335, 338, 415], "ζ = 1/6*": [78, 97, 127, 188, 205, 234, 328, 337, 365], "ζ = 1/4": [107, 126, 139, 193, 227, 235, 324, 334, 337], "ζ = 1/3*": [110, 131, 144, 194, 230, 248, 324, 326, 330], "ζ = 1/2": [104, 120, 151, 197, 210, 245, 319, 328, 355]}, "(0, 0, ζ)": {"ζ = 0": [0, 0, 0, 165, 165, 241, 335, 335, 415], "ζ = 3/8*": [10, 10, 18, 164, 164, 240, 335, 335, 415], "ζ = 3/4*": [18, 18, 34, 164, 164, 238, 335, 335, 416], "ζ = 9/8*": [23, 23, 45, 163, 163, 236, 335, 335, 416], "ζ = 3/2": [25, 25, 49, 163, 163, 235, 336, 336, 417]}}, "density_of_states": {"bin_width_cm-1": 25, "percent_of_modes": [0, 2, 3, 6, 12, 9, 2, 12, 7, 13, 0, 0, 6, 20, 5, 2, 1]}, "mean_frequency_cm-1": 219, "mean_frequency_by_element_cm-1": {"Mo": 218, "Te": 142, "S": 296}, "debye_temperature_of_the_mean_frequency_K": 420, "widest_gap_cm-1": 71, "branch_groups": [{"branches": 3, "range_cm-1": [0, 151], "kinetic_energy_percent": {"Te": 67, "Mo": 27}}, {"branches": 3, "range_cm-1": [163, 248], "kinetic_energy_percent": {"Mo": 46, "Te": 33, "S": 22}}, {"branches": 3, "range_cm-1": [319, 417], "kinetic_energy_percent": {"S": 72, "Mo": 27}}], "zero_point_energy_meV_per_atom": 40.7, "vibrational_free_energy_meV_per_atom": {"50 K": 40, "100 K": 38, "200 K": 23, "298 K": -2, "600 K": -118, "1000 K": -331}, "vibrational_entropy_J_per_K_mol_atoms": {"50 K": 2.4, "100 K": 8.3, "200 K": 19.7, "298 K": 28.2, "600 K": 44.7, "1000 K": 57.2}, "isochoric_heat_capacity_J_per_K_mol_atoms": {"50 K": 5.0, "100 K": 12.4, "200 K": 19.9, "298 K": 22.4, "600 K": 24.3, "1000 K": 24.7}, "isochoric_specific_heat_at_298_K_J_per_g_K": 0.263, "mean_on_site_force_constant_N_per_m": {"Mo": 315, "Te": 178, "S": 177}, "rms_displacement_along_one_axis_at_298_K_Å": {"Mo": 0.071, "Te": 0.078, "S": 0.08}, "rms_displacement_along_one_axis_at_0_K_Å": {"Mo": 0.033, "Te": 0.034, "S": 0.046}, "rms_displacement_by_axis_at_298_K_Å": {"Mo": {"c": 0.08, "perpendicular to c": 0.067}, "Te": {"c": 0.086, "perpendicular to c": 0.074}, "S": {"c": 0.083, "perpendicular to c": 0.078}}}, "ground_state": {"method": "r²SCAN+rVV10", "program": "dft", "energy_above_hull_meV_per_atom": 59, "magnetic_order": "none"}, "notes_on_the_results": {"notes": ["The optical frequencies at Γ are without the shift of the longitudinal modes, which takes none above the highest.", "The zone's boundary is listed only where a wave doubles the cell. The softest mode there has 51% of its kinetic energy on Te, 37% on Mo and 12% on S, and moves the atoms mostly perpendicular to c."]}, "run_times": {"this_property": ["r²SCAN+rVV10 single point, 7 runs (3 atoms, 864 k-points): 12 to 40 s each on 4 vCPUs (Intel Xeon), summing to 3.4 min.", "r²SCAN+rVV10 single point, 37 runs: from 9 s (6 atoms, 432 k-points) to 61 s (12 atoms, 216 k-points) on 16 vCPUs (Intel Xeon), summing to 18 min.", "r²SCAN DFPT permittivity and Born charges with their ground state (3 atoms, 432 k-points, further k-points of its own for the field's response): 25 s on 4 vCPUs (Intel Xeon).", "phonopy, phonon spectrum and thermal properties from given force constants (3 atoms): 1 s on 4 vCPUs (AMD EPYC).", "phonopy, phonon density of states from given force constants (3 atoms): 2 s on 4 vCPUs (AMD EPYC).", "phonopy, phonon dispersion from given force constants (3 atoms): 1 s on 4 vCPUs (AMD EPYC).", "Together these used 5.0 vCPU-hours."]}}